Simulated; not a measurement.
{"formula": "Li5NpSe5", "space_group": "C2/m", "property": "band gap", "method": {"name": "HSE06, without phonons or spin–orbit coupling", "program": "dft", "known_error": "We have no test on such magnets, and in our tests on four magnetic dioxides of actinides HSE06 missed the measured gap by 0.3 eV on average."}, "notes": ["Whether the gap is direct is judged in the zone of the magnetic cell, which is twice as large as the crystal's primitive cell and folds its bands.", "Spin–orbit coupling, which is left out, splits a partly filled f shell, and may change this gap markedly.", "The remaining notes are on the crystal's structure and ground state.", "A partly filled 5f shell has several states in r²SCAN, and a calculation can end in one that is up to 0.1 eV per atom above the lowest, with another gap and another ranking of the magnetic orders.", "The ground state's moments on neptunium are the spins alone, without the orbital moments that spin–orbit coupling brings. The real moments on neptunium, and their order, may be quite different, or they may vanish.", "r²SCAN puts the filled 5f levels of neptunium too high and the empty ones too low, so the real gap may be much wider than r²SCAN's.", "r²SCAN can choose the wrong magnetic order, or give one to a crystal that really has none."], "values": {"band_gap_eV": 0.92, "gap_type": "indirect", "least_direct_gap_eV": 0.96, "band_gap_with_spin_orbit_eV": null}, "structure": {"cell": {"a": 12.639, "b": 5.543, "c": 7.695, "beta": 110.18}, "sites": [["Li", "2a", 0, 0, 0], ["Li", "4i", 0.3131, 0, 0.1882], ["Li", "4i", 0.3137, 0, 0.6314], ["Np", "2c", 0, 0, 0.5], ["Se", "2d", 0, 0.5, 0.5], ["Se", "4i", 0.1507, 0, 0.318], ["Se", "4i", 0.1711, 0, 0.8293]], "relaxed_in": "r²SCAN", "starting_structure": "a guess, made by putting other elements into a known structure and scaling its cell"}, "ground_state": {"method": "r²SCAN", "program": "dft", "energy_above_hull_meV_per_atom": 92, "band_gap_eV": 0.63, "band_gap_with_spin_orbit_eV": 0.57, "magnetic_order": "antiferromagnetic"}, "notes_on_the_results": {"notes": ["HSE06 with spin–orbit coupling isn't set up here for magnets. The change that the coupling makes in r²SCAN would leave a gap of 0.86 eV, but what it does to this partly filled shell there needn't hold in HSE06.", "The remaining notes are on the crystal's structure and ground state.", "A run with spin–orbit coupling can settle in several states, so it was started both afresh and from the saved density of a run without the coupling. The start from the density gives the values with the coupling, since it ended 25 meV per Np atom below the fresh start, which had a gap of 0.44 eV. These starts can't rule out a still lower state. Each run that read the density was on the DFT code, and its time includes a repeat of the run that saved it."]}, "run_times": {"this_property": ["HSE06 single point with band energies, 2 runs (22 atoms, 24 k-points, bands at 5 k-points, spin-polarised): 18 to 20 min each on 32 vCPUs (Intel Xeon).", "PBEsol+U single point, 6 runs (22 atoms, 9 k-points, spin-polarised): 24 s to 1.7 min each on 4 vCPUs (Intel Xeon), summing to 6.3 min.", "PBEsol+U single point (22 atoms, 9 k-points, spin-polarised): 40 s on 16 vCPUs (Intel Xeon).", "PBEsol+U search for the lowest filling of the orbitals (22 atoms, 9 k-points, spin-polarised, light settings): 11 min on 4 vCPUs (Intel Xeon).", "Together these used 21 vCPU-hours."]}}